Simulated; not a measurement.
{"series": "X• + NH₃ → X–NH₂ + H (X is the site's own atom), at the dangling bond that H109 leaves in a stack of SiO₂ on Si(001) (model 3), and in stacks of the same bonding, by the channel's share of Ge", "what_changes": "the channel's share of Ge", "about": "These values are gathered from the members' own records, and the series may have further members that aren't given here. A pair of members is compared in the methods that have both. The methods disagree on it if two put it in opposite orders, each by more than any stated margin, and it's otherwise too close to tell if one is within that margin. Signs are counted likewise. A percentage is null where the mean size is within the margin. Agreement between methods doesn't show that they're right.", "quantities": [{"quantity": "the barrier from the start, in eV", "methods_and_checks": [{"for": ["25%: a dangling bond on Si, backed by two Si and one Ge (a model of the Pb1 centre), with Si₀.₇₅Ge₀.₂₅"], "about": "Plane-wave PAW DFT, with waves that fade out about a cutoff of 510 eV and end at 561, the one k-point (¼, ¼, ¼) and 0.01 eV of Gaussian smearing. A learned potential proposed each route, and r²SCAN and HSE06 each relaxed its ends and its elastic band, unless a member's note says otherwise. The other hybrids are single points on HSE06's path, and the other functionals on r²SCAN's. Each member has its own lowest route, so the partner atoms can differ, as well as what the series changes. A route has a start and an end. Each is this route's own local minimum, with the reactants or the products side by side, and their lowest form can lie well under it. A site alone was relaxed once from the clean stack's structure, with no search for lower forms. Against 10 measured activation energies of H₂'s reaction with dangling bonds and of the H's loss, with zero-point terms, HSE06 was 0.35 eV off on average (16% of their size). That missed our marks, but beat predicting no change between like cases. The others' mean misses were: HISS 0.36 eV (17%), r²SCAN 0.39 eV (18%). At the Si and Ge of a channel, its barriers counted from H₂ in the gas were on average 0.33 eV too low (21%), and its energies to free an H atom 0.48 eV too high (18%). Some of the measured barriers count from H₂ dissolved in the oxide, which could move that first error by 0.1 eV (6%) either way. Those are all in Si, SiGe, SiC or SiO₂, and no other material's, passivant's or step's energy was checked. On SiO₂ on strained Si₀.₇₅Ge₀.₂₅(001): The disorder of so small a cell leaves a built-in field of about 0.5 V/nm in the film, in HSE06, which shifts its levels with depth. The alloy's order has two planes of pure Si and two of half Ge in turn, which a trend with depth will follow. The three planes beside interface 2 have no Ge."}, {"for": ["50%: a dangling bond on Si, backed by two Si and one Ge (a model of the Pb1 centre), with Si₀.₅Ge₀.₅"], "about": "Plane-wave PAW DFT, with waves that fade out about a cutoff of 510 eV and end at 561, the one k-point (¼, ¼, ¼) and 0.01 eV of Gaussian smearing. A learned potential proposed each route, and r²SCAN and HSE06 each relaxed its ends and its elastic band, unless a member's note says otherwise. The other hybrids are single points on HSE06's path, and the other functionals on r²SCAN's. Each member has its own lowest route, so the partner atoms can differ, as well as what the series changes. A route has a start and an end. Each is this route's own local minimum, with the reactants or the products side by side, and their lowest form can lie well under it. A site alone was relaxed once from the clean stack's structure, with no search for lower forms. Against 10 measured activation energies of H₂'s reaction with dangling bonds and of the H's loss, with zero-point terms, HSE06 was 0.35 eV off on average (16% of their size). That missed our marks, but beat predicting no change between like cases. The others' mean misses were: HISS 0.36 eV (17%), r²SCAN 0.39 eV (18%). At the Si and Ge of a channel, its barriers counted from H₂ in the gas were on average 0.33 eV too low (21%), and its energies to free an H atom 0.48 eV too high (18%). Some of the measured barriers count from H₂ dissolved in the oxide, which could move that first error by 0.1 eV (6%) either way. Those are all in Si, SiGe, SiC or SiO₂, and no other material's, passivant's or step's energy was checked. On SiO₂ on strained Si₀.₅Ge₀.₅(001): The disorder of so small a cell leaves a built-in field of about 0.5 V/nm in the film, in HSE06, which shifts its levels with depth."}], "members": [{"member": "25%: a dangling bond on Si, backed by two Si and one Ge (a model of the Pb1 centre), with Si₀.₇₅Ge₀.₂₅", "note": "In HSE06 and r²SCAN the step between the relaxed ends differs from its name, as Si97–Si102 also breaks. In HSE06 and r²SCAN the H that is given off ends bonded to Si102, and not as a free atom.", "HSE06": 1.77, "HISS": 1.89, "LC-ωPBE": 1.89, "r²SCAN": 1.69, "r²SCAN+rVV10": 1.69, "RPBE": 1.61}, {"member": "50%: a dangling bond on Si, backed by two Si and one Ge (a model of the Pb1 centre), with Si₀.₅Ge₀.₅", "note": "In HSE06 and r²SCAN the step between the relaxed ends differs from its name, as Si97–Si102 also breaks. In HSE06 and r²SCAN the H that is given off ends bonded to Si102, and not as a free atom.", "HSE06": 1.75, "HISS": 1.87, "LC-ωPBE": 1.88, "r²SCAN": 1.67, "r²SCAN+rVV10": 1.68, "RPBE": 1.59}], "agreement": {"margin": 0.05, "all methods": {"on_each_member's_sign": {"agree": 2, "disagree": 0}, "on_each_pair's_order": {"agree": 0, "disagree": 0, "too_close_to_tell": 1}}, "HISS against HSE06": {"on_each_member's_sign": {"agree": 2, "disagree": 0}, "on_each_pair's_order": {"agree": 0, "disagree": 0, "too_close_to_tell": 1}, "mean_difference": 0.12, "mean_absolute_difference_as_percent_of_the_mean_size": 6.8, "mean_absolute_difference_in_changes_between_members_as_percent_of_their_mean_size": null}, "LC-ωPBE against HSE06": {"on_each_member's_sign": {"agree": 2, "disagree": 0}, "on_each_pair's_order": {"agree": 0, "disagree": 0, "too_close_to_tell": 1}, "mean_difference": 0.125, "mean_absolute_difference_as_percent_of_the_mean_size": 7.1, "mean_absolute_difference_in_changes_between_members_as_percent_of_their_mean_size": null}, "r²SCAN against HSE06": {"on_each_member's_sign": {"agree": 2, "disagree": 0}, "on_each_pair's_order": {"agree": 0, "disagree": 0, "too_close_to_tell": 1}, "mean_difference": -0.08, "mean_absolute_difference_as_percent_of_the_mean_size": 4.5, "mean_absolute_difference_in_changes_between_members_as_percent_of_their_mean_size": null}, "r²SCAN+rVV10 against HSE06": {"on_each_member's_sign": {"agree": 2, "disagree": 0}, "on_each_pair's_order": {"agree": 0, "disagree": 0, "too_close_to_tell": 1}, "mean_difference": -0.075, "mean_absolute_difference_as_percent_of_the_mean_size": 4.3, "mean_absolute_difference_in_changes_between_members_as_percent_of_their_mean_size": null}, "RPBE against HSE06": {"on_each_member's_sign": {"agree": 2, "disagree": 0}, "on_each_pair's_order": {"agree": 0, "disagree": 0, "too_close_to_tell": 1}, "mean_difference": -0.16, "mean_absolute_difference_as_percent_of_the_mean_size": 9.1, "mean_absolute_difference_in_changes_between_members_as_percent_of_their_mean_size": null}}}, {"quantity": "the top's height over the separated reactants, with the site neutral, any molecule in the gas and any carrier at the band edge of the material that each member names, in eV", "methods_and_checks": [{"for": ["25%: a dangling bond on Si, backed by two Si and one Ge (a model of the Pb1 centre), with Si₀.₇₅Ge₀.₂₅"], "about": "Plane-wave PAW DFT, with waves that fade out about a cutoff of 510 eV and end at 561, the one k-point (¼, ¼, ¼) and 0.01 eV of Gaussian smearing. A learned potential proposed each route, and r²SCAN and HSE06 each relaxed its ends and its elastic band, unless a member's note says otherwise. The other hybrids are single points on HSE06's path, and the other functionals on r²SCAN's. Each member has its own lowest route, so the partner atoms can differ, as well as what the series changes. A route has a start and an end. Each is this route's own local minimum, with the reactants or the products side by side, and their lowest form can lie well under it. A site alone was relaxed once from the clean stack's structure, with no search for lower forms. Against 10 measured activation energies of H₂'s reaction with dangling bonds and of the H's loss, with zero-point terms, HSE06 was 0.35 eV off on average (16% of their size). That missed our marks, but beat predicting no change between like cases. The others' mean misses were: HISS 0.36 eV (17%), r²SCAN 0.39 eV (18%). At the Si and Ge of a channel, its barriers counted from H₂ in the gas were on average 0.33 eV too low (21%), and its energies to free an H atom 0.48 eV too high (18%). Some of the measured barriers count from H₂ dissolved in the oxide, which could move that first error by 0.1 eV (6%) either way. Those are all in Si, SiGe, SiC or SiO₂, and no other material's, passivant's or step's energy was checked. On SiO₂ on strained Si₀.₇₅Ge₀.₂₅(001): The disorder of so small a cell leaves a built-in field of about 0.5 V/nm in the film, in HSE06, which shifts its levels with depth. The alloy's order has two planes of pure Si and two of half Ge in turn, which a trend with depth will follow. The three planes beside interface 2 have no Ge."}, {"for": ["50%: a dangling bond on Si, backed by two Si and one Ge (a model of the Pb1 centre), with Si₀.₅Ge₀.₅"], "about": "Plane-wave PAW DFT, with waves that fade out about a cutoff of 510 eV and end at 561, the one k-point (¼, ¼, ¼) and 0.01 eV of Gaussian smearing. A learned potential proposed each route, and r²SCAN and HSE06 each relaxed its ends and its elastic band, unless a member's note says otherwise. The other hybrids are single points on HSE06's path, and the other functionals on r²SCAN's. Each member has its own lowest route, so the partner atoms can differ, as well as what the series changes. A route has a start and an end. Each is this route's own local minimum, with the reactants or the products side by side, and their lowest form can lie well under it. A site alone was relaxed once from the clean stack's structure, with no search for lower forms. Against 10 measured activation energies of H₂'s reaction with dangling bonds and of the H's loss, with zero-point terms, HSE06 was 0.35 eV off on average (16% of their size). That missed our marks, but beat predicting no change between like cases. The others' mean misses were: HISS 0.36 eV (17%), r²SCAN 0.39 eV (18%). At the Si and Ge of a channel, its barriers counted from H₂ in the gas were on average 0.33 eV too low (21%), and its energies to free an H atom 0.48 eV too high (18%). Some of the measured barriers count from H₂ dissolved in the oxide, which could move that first error by 0.1 eV (6%) either way. Those are all in Si, SiGe, SiC or SiO₂, and no other material's, passivant's or step's energy was checked. On SiO₂ on strained Si₀.₅Ge₀.₅(001): The disorder of so small a cell leaves a built-in field of about 0.5 V/nm in the film, in HSE06, which shifts its levels with depth."}], "members": [{"member": "25%: a dangling bond on Si, backed by two Si and one Ge (a model of the Pb1 centre), with Si₀.₇₅Ge₀.₂₅", "note": "In HSE06 and r²SCAN the step between the relaxed ends differs from its name, as Si97–Si102 also breaks. In HSE06 and r²SCAN the H that is given off ends bonded to Si102, and not as a free atom.", "HSE06": 1.95, "HISS": 2.0, "LC-ωPBE": 1.98, "r²SCAN": 1.66, "r²SCAN+rVV10": 1.42, "RPBE": 2.34}, {"member": "50%: a dangling bond on Si, backed by two Si and one Ge (a model of the Pb1 centre), with Si₀.₅Ge₀.₅", "note": "In HSE06 and r²SCAN the step between the relaxed ends differs from its name, as Si97–Si102 also breaks. In HSE06 and r²SCAN the H that is given off ends bonded to Si102, and not as a free atom.", "HSE06": 1.96, "HISS": 2.0, "LC-ωPBE": 1.96, "r²SCAN": 1.67, "r²SCAN+rVV10": 1.43, "RPBE": 2.36}], "agreement": {"margin": 0.05, "all methods": {"on_each_member's_sign": {"agree": 2, "disagree": 0}, "on_each_pair's_order": {"agree": 0, "disagree": 0, "too_close_to_tell": 1}}, "HISS against HSE06": {"on_each_member's_sign": {"agree": 2, "disagree": 0}, "on_each_pair's_order": {"agree": 0, "disagree": 0, "too_close_to_tell": 1}, "mean_difference": 0.045, "mean_absolute_difference_as_percent_of_the_mean_size": 2.3, "mean_absolute_difference_in_changes_between_members_as_percent_of_their_mean_size": null}, "LC-ωPBE against HSE06": {"on_each_member's_sign": {"agree": 2, "disagree": 0}, "on_each_pair's_order": {"agree": 0, "disagree": 0, "too_close_to_tell": 1}, "mean_difference": 0.015, "mean_absolute_difference_as_percent_of_the_mean_size": 0.8, "mean_absolute_difference_in_changes_between_members_as_percent_of_their_mean_size": null}, "r²SCAN against HSE06": {"on_each_member's_sign": {"agree": 2, "disagree": 0}, "on_each_pair's_order": {"agree": 0, "disagree": 0, "too_close_to_tell": 1}, "mean_difference": -0.29, "mean_absolute_difference_as_percent_of_the_mean_size": 14.8, "mean_absolute_difference_in_changes_between_members_as_percent_of_their_mean_size": null}, "r²SCAN+rVV10 against HSE06": {"on_each_member's_sign": {"agree": 2, "disagree": 0}, "on_each_pair's_order": {"agree": 0, "disagree": 0, "too_close_to_tell": 1}, "mean_difference": -0.53, "mean_absolute_difference_as_percent_of_the_mean_size": 27.1, "mean_absolute_difference_in_changes_between_members_as_percent_of_their_mean_size": null}, "RPBE against HSE06": {"on_each_member's_sign": {"agree": 2, "disagree": 0}, "on_each_pair's_order": {"agree": 0, "disagree": 0, "too_close_to_tell": 1}, "mean_difference": 0.395, "mean_absolute_difference_as_percent_of_the_mean_size": 20.2, "mean_absolute_difference_in_changes_between_members_as_percent_of_their_mean_size": null}}}]}